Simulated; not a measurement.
{"formula": "C32H34B2N4O4", "space_group": "P-1", "property": "orbital make-up of the electronic states", "method": {"name": "r²SCAN+rVV10, with Löwdin's projections of the states", "program": "our DFT code", "known_error": "In our tests on 61 crystals, our DFT code and VASP agreed within 0.05 eV on a centre and 1 point on a share nine times in ten, but another choice of orbitals often changes a share by 10 to 60% of itself, and typically moves a centre by 0.1 eV, or by 0.3 for an early metal's d and 0.7 for a metal's p."}, "notes": ["Our DFT code projects the states on free atoms' orbitals, made orthogonal by Löwdin's method, and our own script averages over energy, so counts and shares are approximate.", "A shell's centre is the mean energy of the middle 80% of its filled states, over all its element's atoms, and its marks are the means around their 10% and 90% points. Its count includes its share of the bonds, so a formally empty shell has one too.", "What a shell has below the lowest energy that is counted, as in the 2s bands of N, O and F, is left out, so its count can be short.", "Energies are from the valence-band top, and states are counted down to −12 eV. A shell may have gaps between its marks, so its centre is a mean and needn't be a level. Weight in a distant band can pull a mark far out, and the centre too.", "The shares of the highest filled and the lowest empty state are means over any states that are degenerate with them. Those within 0.3 eV can differ, since a flatter band nearby can outweigh that state.", "The rest of the states lies in shells that aren't named, such as most elements' outer s, or in no orbital, as between the atoms."], "caution": "The crystal's structure or ground state is in some doubt; see the notes after the results.", "structure": {"cell": {"a": 7.816, "b": 10.07, "c": 10.341, "alpha": 108.06, "beta": 106.83, "gamma": 104.47}, "sites": [["C", "2i", -0.006, 0.2788, 0.4444], ["C", "2i", 0.0089, 0.0306, 0.3527], ["C", "2i", 0.0293, 0.1949, 0.0424], ["C", "2i", 0.0901, 0.8735, 0.6054], ["C", "2i", 0.1853, 0.3441, 0.457], ["C", "2i", 0.1914, 0.0883, 0.3613], ["C", "2i", 0.1771, 0.4759, 0.1543], ["C", "2i", 0.1993, 0.3388, 0.1008], ["C", "2i", 0.2711, 0.5233, 0.8319], ["C", "2i", 0.286, 0.2463, 0.4139], ["C", "2i", 0.3052, 0.7593, 0.2721], ["C", "2i", 0.3302, 0.6127, 0.2128], ["C", "2i", 0.38, 0.3369, 0.1054], ["C", "2i", 0.4496, 0.5484, 0.5218], ["C", "2i", 0.4652, 0.525, 0.8369], ["C", "2i", 0.4916, 0.3899, 0.7847], ["H", "2i", 0.0239, 0.1089, 0.9443], ["H", "2i", 0.0644, 0.09, 0.6887], ["H", "2i", 0.1064, 0.7872, 0.9863], ["H", "2i", 0.0806, 0.6469, 0.5248], ["H", "2i", 0.0368, 0.4758, 0.1493], ["H", "2i", 0.0362, 0.1475, 0.125], ["H", "2i", 0.1676, 0.4083, 0.7867], ["H", "2i", 0.1538, 0.7453, 0.2274], ["H", "2i", 0.2354, 0.9239, 0.6148], ["H", "2i", 0.2138, 0.578, 0.7627], ["H", "2i", 0.268, 0.017, 0.3283], ["H", "2i", 0.2799, 0.5825, 0.9433], ["H", "2i", 0.3566, 0.8047, 0.3933], ["H", "2i", 0.372, 0.2842, 0.7441], ["H", "2i", 0.3879, 0.8422, 0.2436], ["H", "2i", 0.4311, 0.026, 0.8925], ["H", "2i", 0.4997, 0.8119, 0.7441], ["B", "2i", 0.4197, 0.1869, 0.0549], ["O", "2i", 0.3952, 0.1145, 0.9123], ["O", "2i", 0.486, 0.1288, 0.1552], ["N", "2i", 0.2677, 0.4927, 0.5081], ["N", "2i", 0.464, 0.3012, 0.4215]], "relaxed_in": "r²SCAN+rVV10", "starting_structure": "a measured one from the Crystallography Open Database"}, "values": {"filled_shells": {"C 2p": {"electrons_per_atom": 2.8, "centre_eV": -4.73, "lower_mark_eV": -9.2, "upper_mark_eV": -1.0}, "H 1s": {"electrons_per_atom": 0.7, "centre_eV": -5.4, "lower_mark_eV": -9.8, "upper_mark_eV": -2.8}, "B 2p": {"electrons_per_atom": 1.3, "centre_eV": -5.29, "lower_mark_eV": -8.7, "upper_mark_eV": -2.4}, "O 2p": {"electrons_per_atom": 4.9, "centre_eV": -4.57, "lower_mark_eV": -8.5, "upper_mark_eV": -2.2}, "N 2p": {"electrons_per_atom": 3.4, "centre_eV": -4.12, "lower_mark_eV": -8.8, "upper_mark_eV": -1.0}}, "shares_within_0.3_eV_of_the_valence_band_top_percent": {"C 2p": 91, "H 1s": 6, "N 2p": 1, "O 2p": 1, "the rest": 1}, "shares_within_0.3_eV_of_the_conduction_band_bottom_percent": {"C 2p": 51, "N 2p": 47, "the rest": 2}, "shares_of_the_highest_filled_state_percent": {"C 2p": 92, "H 1s": 6, "N 2p": 1, "O 2p": 1, "the rest": 1}, "shares_of_the_lowest_empty_state_percent": {"C 2p": 50, "N 2p": 47, "the rest": 2}}, "ground_state": {"method": "r²SCAN+rVV10", "program": "our DFT code", "energy_above_hull_meV_per_atom": 167, "magnetic_order": "none"}, "notes_on_the_results": {"notes": ["The remaining notes are on the crystal's structure and ground state.", "Its volume ends 8% smaller than in the measured structure from which it began. The calculation leaves out thermal and zero-point expansion.", "In our tests on crystals of molecules, so narrow a gap in r²SCAN+rVV10 was typically 25 to 40% narrower than HSE06's, which may itself be too narrow."]}, "run_times": {"this_property": ["Our DFT code, r²SCAN+rVV10 single point with density of states (76 atoms, 36 k-points, 336-point k-mesh for the density of states): 3.5 min on 16 vCPUs (AMD EPYC)."]}}